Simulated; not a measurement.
{"formula": "La4IrPt2", "space_group": "C2/m", "property": "optical response and colour of a metal", "method": {"name": "r²SCAN", "program": "dft", "known_error": "In our tests on 21 metals, its reflectance near 633 nm missed the measured one by 4 percentage points in the median, but by 19 to 28 in copper, TiN and AuAl₂, and in an earlier test by 38 in VN."}, "notes": ["The spectrum is that of independent particles, without local fields or spin–orbit coupling. The free electrons' damping isn't calculated, but taken as 0.1 eV. The transitions between bands are smeared by 0.1 eV, and their lifetimes, which would smooth peaks and dips, are left out.", "A reflectance is a flat surface's at normal incidence, and the colour is that of its mirror reflection in daylight. They and ε are means over polarisations. The film is free-standing and has that mean ε, and the sunlight is AM1.5G. The sphere is far smaller than the wavelength, and a value for a range is a mean over photon energy. The dip is the lowest clear local minimum from 390 to 750 nm, and its place is only rough.", "r²SCAN misplaces the f levels of La, so the transitions from or to them are unreliable.", "The lowest plasmon is taken as the first energy at which ε₁ rises through zero with an ε₂ under 2, or under 5 if that zero is sharp. The strongest peak of energy loss can lie far higher. Over 8 eV ε₁ often grazes zero, so the plasmon can be many eV wide, and another zero could have counted. Its energy hasn't been tested against measurement."], "values": {"unscreened_plasma_energy_of_free_electrons_eV": 3.1, "least_unscreened_plasma_energy_over_polarisations_eV": 2.78, "polarisation_of_plasmon_and_onset": "in the direction in which the crystal conducts best", "lowest_plasmon_eV": 11.44, "interband_onset_eV": null, "reflectance_percent": {"450 nm": 41, "550 nm": 41, "633 nm": 51, "650 nm": 50}, "permittivity_at_633_nm": {"ε1": -1.0, "ε2": 16}, "dip_in_reflectance": {"wavelength_nm": 520, "reflectance_percent": 40}, "interband_ε2": {"0.5 eV": 53, "0.75 eV": 35, "1 eV": 25, "1.25 eV": 26, "1.5 eV": 20, "2 eV": 16, "3 eV": 11, "5 eV": 8.9}, "plasmonic_quality_−ε1/ε2_at_633_nm": 0.06, "colour_CIELAB": {"L*": 72, "a*": 7, "b*": 3, "C*": 8}, "sunlight_absorbed_by_an_opaque_piece_percent": 48, "daylight_through_a_10_nm_film_percent": 36, "width_of_hyperbolic_range_eV": 0.0, "absorption_of_a_small_sphere_in_water_um2_per_um3": {"400 to 700 nm": 17, "700 to 1350 nm": 6.8}, "mean_interband_ε2_from_800_to_2500_nm": 30}, "structure": {"cell": {"a": 15.011, "b": 4.367, "c": 7.19, "beta": 117.2}, "sites": [["La", "4i", 0.1344, 0, 0.7989], ["La", "4i", 0.3847, 0, 0.7188], ["Ir", "2a", 0, 0, 0], ["Pt", "4i", 0.2457, 0, 0.2524]], "relaxed_in": "r²SCAN", "starting_structure": "a calculated one from the Alexandria database"}, "ground_state": {"method": "r²SCAN", "program": "dft", "energy_above_hull_meV_per_atom": 56, "magnetic_order": "none"}, "notes_on_the_results": {"notes": ["The free electrons' plasma energy is 3.10 eV (3.3 at 52° from a, 3.2 along b and 2.8 at 25° from c). The plasmon is given for light polarised in the direction in which the crystal conducts best. That polarisation's ε₁ first rises through zero at 0.84 eV, but with an ε₂ of 31 that is too damped to count as a plasmon. The lowest zero that is sharp, or has little loss, is the plasmon at 11.44 eV.", "For light polarised in the direction in which the crystal conducts best, the ε₂ of the transitions between bands is already over 1 at 0.3 eV, the lowest energy that is looked at, so no onset is given. A clear window, in which it stays under 1 just above the plasmon, is looked for only where the plasmon lies under 5 eV.", "At 633 nm, by axis, ε is −2.9 + 23i perpendicular to the bc plane, −0.63 + 14i along c and 0.41 + 12i along b. Depending on the polarisation, the reflectance runs from 45 to 58%, a contrast of 13 points.", "Between 0.5 and 5 eV, a small sphere of it in water absorbs with its most prominent peak at 2.20 eV, where its cross-section for each volume is 20 μm² per μm³ and ε is −0.02 + 9.3i for the polarisation that absorbs most. By 5 eV that cross-section has risen further, to 60. The sphere's plasmon needs ε₁ near −3.5 and a small ε₂.", "From 2.09 eV to 4.02 eV, ε₁ is negative for one polarisation and positive for another, and that is the widest of several such stretches. But to count as hyperbolic it has to be larger in size than ε₂ in both, and no such range is 0.05 eV wide. Within that stretch it comes nearest at 2.60 eV, where ε is −4.5 + 14i perpendicular to the bc plane and 6.1 + 9.3i along b."]}, "run_times": {"this_property": ["r²SCAN single point with independent-particle optics (7 atoms, 288 k-points, 144-point k-mesh for the optics, 170 bands, k·p interpolation between the k-points): 2.3 min on 4 vCPUs (AMD EPYC)."]}}